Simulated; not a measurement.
{"formula": "Sr5O(PO4)3", "space_group": "P6_3/m", "property": "infrared spectrum", "method": {"name": "r²SCAN, from the harmonic vibrations at Γ and the Born charges, with those charges from Berry phases, and with the electronic permittivity in HSE06", "program": "dft", "known_error": "In our tests of r²SCAN on 200 measured infrared and Raman lines of 41 crystals, half of the frequencies were within 1.6% and nine in ten within 7%, soft ones worst, but no intensity was compared with a measurement; none of those tests was on a magnet."}, "notes": ["In our tests HSE06's electronic permittivity was 5% below the measured one in MnO, and 7 to 25% below PBEsol+U's in four oxides.", "By symmetry, the optical modes are 12Ag + 8E1g + 13E2g, seen in Raman spectra alone; 8Au + 12E1u, seen in infrared spectra alone; and 9Bg + 12Bu + 8E2u, seen in neither.", "Only a few kinds of bond are examined in naming a mode's motion, so it may also stretch others.", "The lines are at their harmonic, transverse frequencies. Stability away from Γ wasn't calculated. Intensities are areas, averaged over directions and for a mole of the formula as it's written. A relative one has the largest as 100, and is null where symmetry forbids the line. Brackets give the direction of the field that is absorbed. Only the main shares of the kinetic energy are given.", "The remaining notes are on the crystal's structure and ground state.", "Where the moments lie on non-metals, the gap in r²SCAN can be far narrower than a hybrid functional's.", "r²SCAN can choose the wrong magnetic order, or give one to a crystal that really has none."], "structure": {"cell": {"a": 9.789, "c": 7.291}, "sites": [["Sr", "4f", "1/3", "2/3", 0.0002], ["Sr", "6h", 0.0143, 0.2606, 0.25], ["P", "6h", 0.401, 0.3669, 0.25], ["O", "2a", 0, 0, 0.25], ["O", "6h", 0.1463, 0.6658, 0.25], ["O", "6h", 0.5388, 0.1221, 0.25], ["O", "12i", 0.0862, 0.3468, 0.5784]], "relaxed_in": "r²SCAN", "starting_structure": "a calculated one from the Alexandria database"}, "values": {"infrared_active_lines": 20, "strongest_line_cm-1": 1012, "its_intensity_km_per_mol": 4381, "total_intensity_km_per_mol": 11734, "highest_polar_longitudinal_frequency_cm-1": 1104, "lines": [{"frequency_cm-1": 39, "symmetry": "Bg", "relative_intensity": null, "raman_active": false, "kinetic_energy": "O 79%, Sr 21%"}, {"frequency_cm-1": 52, "symmetry": "E1g", "relative_intensity": null, "raman_active": true, "kinetic_energy": "Sr 55%, O 42%"}, {"frequency_cm-1": 67, "symmetry": "E2g", "relative_intensity": null, "raman_active": true, "kinetic_energy": "Sr 74%, O 25%"}, {"frequency_cm-1": 74, "symmetry": "Au (∥ c)", "relative_intensity": 1, "raman_active": false, "kinetic_energy": "O 93%"}, {"frequency_cm-1": 77, "symmetry": "E1u (⊥ c)", "relative_intensity": 2, "raman_active": false, "kinetic_energy": "Sr 63%, O 32%"}, {"frequency_cm-1": 89, "symmetry": "E2u", "relative_intensity": null, "raman_active": false, "kinetic_energy": "Sr 75%, O 24%"}, {"frequency_cm-1": 93, "symmetry": "E1g", "relative_intensity": null, "raman_active": true, "kinetic_energy": "Sr 77%, O 16%"}, {"frequency_cm-1": 98, "symmetry": "E2g", "relative_intensity": null, "raman_active": true, "kinetic_energy": "Sr 75%, O 16%"}, {"frequency_cm-1": 107, "symmetry": "E2u", "relative_intensity": null, "raman_active": false, "kinetic_energy": "Sr 72%, O 19%"}, {"frequency_cm-1": 113, "symmetry": "Ag", "relative_intensity": null, "raman_active": true, "kinetic_energy": "Sr 89%"}, {"frequency_cm-1": 119, "symmetry": "Bg", "relative_intensity": null, "raman_active": false, "kinetic_energy": "Sr 63%, O 36%"}, {"frequency_cm-1": 124, "symmetry": "Au (∥ c)", "relative_intensity": 0, "raman_active": false, "kinetic_energy": "Sr 86%"}, {"frequency_cm-1": 125, "symmetry": "Bu", "relative_intensity": null, "raman_active": false, "kinetic_energy": "Sr 86%"}, {"frequency_cm-1": 126, "symmetry": "Bg", "relative_intensity": null, "raman_active": false, "kinetic_energy": "Sr 62%, O 32%"}, {"frequency_cm-1": 137, "symmetry": "Bu", "relative_intensity": null, "raman_active": false, "kinetic_energy": "O 48%, Sr 31%, P 21%", "motion": "shifts PO₄ groups"}, {"frequency_cm-1": 141, "symmetry": "E2g", "relative_intensity": null, "raman_active": true, "kinetic_energy": "O 51%, Sr 30%, P 18%", "motion": "shifts PO₄ groups"}, {"frequency_cm-1": 143, "symmetry": "Ag", "relative_intensity": null, "raman_active": true, "kinetic_energy": "Sr 49%, O 36%, P 15%"}, {"frequency_cm-1": 145, "symmetry": "E1u (⊥ c)", "relative_intensity": 7, "raman_active": false, "kinetic_energy": "Sr 77%, O 17%"}, {"frequency_cm-1": 147, "symmetry": "E1g", "relative_intensity": null, "raman_active": true, "kinetic_energy": "O 64%, Sr 35%", "motion": "turns PO₄ groups"}, {"frequency_cm-1": 151, "symmetry": "Bu", "relative_intensity": null, "raman_active": false, "kinetic_energy": "Sr 70%, O 28%"}, {"frequency_cm-1": 152, "symmetry": "Au (∥ c)", "relative_intensity": 0, "raman_active": false, "kinetic_energy": "O 96%", "motion": "turns PO₄ groups"}, {"frequency_cm-1": 161, "symmetry": "E1u (⊥ c)", "relative_intensity": 21, "raman_active": false, "kinetic_energy": "Sr 58%, O 33%"}, {"frequency_cm-1": 166, "symmetry": "E2u", "relative_intensity": null, "raman_active": false, "kinetic_energy": "O 66%, Sr 29%", "motion": "turns PO₄ groups"}, {"frequency_cm-1": 167, "symmetry": "E2g", "relative_intensity": null, "raman_active": true, "kinetic_energy": "Sr 46%, O 44%"}, {"frequency_cm-1": 168, "symmetry": "Ag", "relative_intensity": null, "raman_active": true, "kinetic_energy": "O 73%, P 23%", "motion": "shifts PO₄ groups"}, {"frequency_cm-1": 181, "symmetry": "Ag", "relative_intensity": null, "raman_active": true, "kinetic_energy": "Sr 93%"}, {"frequency_cm-1": 187, "symmetry": "E2g", "relative_intensity": null, "raman_active": true, "kinetic_energy": "Sr 49%, O 43%"}, {"frequency_cm-1": 189, "symmetry": "E1u (⊥ c)", "relative_intensity": 0, "raman_active": false, "kinetic_energy": "O 68%, P 20%", "motion": "shifts PO₄ groups"}, {"frequency_cm-1": 190, "symmetry": "E1g", "relative_intensity": null, "raman_active": true, "kinetic_energy": "O 63%, Sr 22%"}, {"frequency_cm-1": 196, "symmetry": "E2u", "relative_intensity": null, "raman_active": false, "kinetic_energy": "O 75%"}, {"frequency_cm-1": 197, "symmetry": "Bg", "relative_intensity": null, "raman_active": false, "kinetic_energy": "O 69%, Sr 27%"}, {"frequency_cm-1": 199, "symmetry": "Bu", "relative_intensity": null, "raman_active": false, "kinetic_energy": "O 70%, Sr 15%"}, {"frequency_cm-1": 202, "symmetry": "Ag", "relative_intensity": null, "raman_active": true, "kinetic_energy": "O 55%, Sr 36%"}, {"frequency_cm-1": 211, "symmetry": "Au (∥ c)", "relative_intensity": 15, "raman_active": false, "kinetic_energy": "O 45%, Sr 38%, P 16%"}, {"frequency_cm-1": 215, "symmetry": "Bu", "relative_intensity": null, "raman_active": false, "kinetic_energy": "Sr 84%"}, {"frequency_cm-1": 220, "symmetry": "Bg", "relative_intensity": null, "raman_active": false, "kinetic_energy": "O 70%, P 25%", "motion": "shifts PO₄ groups"}, {"frequency_cm-1": 232, "symmetry": "E2u", "relative_intensity": null, "raman_active": false, "kinetic_energy": "O 83%", "motion": "turns PO₄ groups"}, {"frequency_cm-1": 233, "symmetry": "Bg", "relative_intensity": null, "raman_active": false, "kinetic_energy": "O 76%, Sr 20%", "motion": "turns PO₄ groups"}, {"frequency_cm-1": 234, "symmetry": "E2g", "relative_intensity": null, "raman_active": true, "kinetic_energy": "O 67%, P 18%, Sr 15%"}, {"frequency_cm-1": 234, "symmetry": "Bu", "relative_intensity": null, "raman_active": false, "kinetic_energy": "O 66%, P 22%", "motion": "shifts PO₄ groups"}, {"frequency_cm-1": 238, "symmetry": "Ag", "relative_intensity": null, "raman_active": true, "kinetic_energy": "O 62%, Sr 27%"}, {"frequency_cm-1": 240, "symmetry": "Au (∥ c)", "relative_intensity": 2, "raman_active": false, "kinetic_energy": "O 91%", "motion": "turns PO₄ groups"}, {"frequency_cm-1": 241, "symmetry": "E1g", "relative_intensity": null, "raman_active": true, "kinetic_energy": "O 81%", "motion": "turns PO₄ groups"}, {"frequency_cm-1": 242, "symmetry": "E1u (⊥ c)", "relative_intensity": 7, "raman_active": false, "kinetic_energy": "O 68%, Sr 22%"}, {"frequency_cm-1": 340, "symmetry": "E2g", "relative_intensity": null, "raman_active": true, "kinetic_energy": "O 90%"}, {"frequency_cm-1": 342, "symmetry": "E1u (⊥ c)", "relative_intensity": 8, "raman_active": false, "kinetic_energy": "O 92%"}, {"frequency_cm-1": 410, "symmetry": "Bg", "relative_intensity": null, "raman_active": false, "kinetic_energy": "O 99%", "motion": "bends PO₄ groups"}, {"frequency_cm-1": 413, "symmetry": "E1g", "relative_intensity": null, "raman_active": true, "kinetic_energy": "O 100%", "motion": "bends PO₄ groups"}, {"frequency_cm-1": 416, "symmetry": "E2u", "relative_intensity": null, "raman_active": false, "kinetic_energy": "O 100%", "motion": "bends PO₄ groups"}, {"frequency_cm-1": 433, "symmetry": "E2g", "relative_intensity": null, "raman_active": true, "kinetic_energy": "O 99%", "motion": "bends PO₄ groups"}, {"frequency_cm-1": 436, "symmetry": "Ag", "relative_intensity": null, "raman_active": true, "kinetic_energy": "O 98%", "motion": "bends PO₄ groups"}, {"frequency_cm-1": 446, "symmetry": "E1u (⊥ c)", "relative_intensity": 0, "raman_active": false, "kinetic_energy": "O 99%", "motion": "bends PO₄ groups"}, {"frequency_cm-1": 451, "symmetry": "Au (∥ c)", "relative_intensity": 0, "raman_active": false, "kinetic_energy": "O 100%", "motion": "bends PO₄ groups"}, {"frequency_cm-1": 459, "symmetry": "Bu", "relative_intensity": null, "raman_active": false, "kinetic_energy": "O 98%", "motion": "bends PO₄ groups"}, {"frequency_cm-1": 551, "symmetry": "E2u", "relative_intensity": null, "raman_active": false, "kinetic_energy": "O 76%, P 24%", "motion": "bends PO₄ groups"}, {"frequency_cm-1": 551, "symmetry": "Au (∥ c)", "relative_intensity": 10, "raman_active": false, "kinetic_energy": "O 75%, P 25%", "motion": "bends PO₄ groups"}, {"frequency_cm-1": 558, "symmetry": "E1u (⊥ c)", "relative_intensity": 6, "raman_active": false, "kinetic_energy": "O 75%, P 25%", "motion": "bends PO₄ groups"}, {"frequency_cm-1": 562, "symmetry": "E2g", "relative_intensity": null, "raman_active": true, "kinetic_energy": "O 73%, P 27%", "motion": "bends PO₄ groups"}, {"frequency_cm-1": 563, "symmetry": "Bu", "relative_intensity": null, "raman_active": false, "kinetic_energy": "O 73%, P 26%", "motion": "bends PO₄ groups"}, {"frequency_cm-1": 569, "symmetry": "Ag", "relative_intensity": null, "raman_active": true, "kinetic_energy": "O 76%, P 23%", "motion": "bends PO₄ groups"}, {"frequency_cm-1": 571, "symmetry": "E1g", "relative_intensity": null, "raman_active": true, "kinetic_energy": "O 78%, P 22%", "motion": "bends PO₄ groups"}, {"frequency_cm-1": 582, "symmetry": "E1u (⊥ c)", "relative_intensity": 11, "raman_active": false, "kinetic_energy": "O 77%, P 23%", "motion": "bends PO₄ groups"}, {"frequency_cm-1": 585, "symmetry": "Bg", "relative_intensity": null, "raman_active": false, "kinetic_energy": "O 83%, P 17%", "motion": "bends PO₄ groups"}, {"frequency_cm-1": 587, "symmetry": "Ag", "relative_intensity": null, "raman_active": true, "kinetic_energy": "O 76%, P 23%", "motion": "bends PO₄ groups"}, {"frequency_cm-1": 590, "symmetry": "Bu", "relative_intensity": null, "raman_active": false, "kinetic_energy": "O 81%, P 18%", "motion": "bends PO₄ groups"}, {"frequency_cm-1": 594, "symmetry": "E2g", "relative_intensity": null, "raman_active": true, "kinetic_energy": "O 79%, P 21%", "motion": "bends PO₄ groups"}, {"frequency_cm-1": 940, "symmetry": "E1u (⊥ c)", "relative_intensity": 4, "raman_active": false, "kinetic_energy": "O 99%", "motion": "stretches P–O symmetrically"}, {"frequency_cm-1": 941, "symmetry": "Bu", "relative_intensity": null, "raman_active": false, "kinetic_energy": "O 99%", "motion": "stretches P–O symmetrically"}, {"frequency_cm-1": 941, "symmetry": "Ag", "relative_intensity": null, "raman_active": true, "kinetic_energy": "O 100%", "motion": "stretches P–O symmetrically"}, {"frequency_cm-1": 942, "symmetry": "E2g", "relative_intensity": null, "raman_active": true, "kinetic_energy": "O 99%", "motion": "stretches P–O symmetrically"}, {"frequency_cm-1": 1012, "symmetry": "E1u (⊥ c)", "relative_intensity": 100, "raman_active": false, "kinetic_energy": "O 57%, P 43%", "motion": "stretches P–O antisymmetrically"}, {"frequency_cm-1": 1015, "symmetry": "E2g", "relative_intensity": null, "raman_active": true, "kinetic_energy": "O 57%, P 43%", "motion": "stretches P–O antisymmetrically"}, {"frequency_cm-1": 1015, "symmetry": "Au (∥ c)", "relative_intensity": 57, "raman_active": false, "kinetic_energy": "O 58%, P 42%", "motion": "stretches P–O antisymmetrically"}, {"frequency_cm-1": 1022, "symmetry": "E1g", "relative_intensity": null, "raman_active": true, "kinetic_energy": "O 57%, P 43%", "motion": "stretches P–O antisymmetrically"}, {"frequency_cm-1": 1027, "symmetry": "Bu", "relative_intensity": null, "raman_active": false, "kinetic_energy": "O 58%, P 42%", "motion": "stretches P–O antisymmetrically"}, {"frequency_cm-1": 1029, "symmetry": "E2u", "relative_intensity": null, "raman_active": false, "kinetic_energy": "O 57%, P 43%", "motion": "stretches P–O antisymmetrically"}, {"frequency_cm-1": 1029, "symmetry": "Ag", "relative_intensity": null, "raman_active": true, "kinetic_energy": "O 56%, P 44%", "motion": "stretches P–O antisymmetrically"}, {"frequency_cm-1": 1030, "symmetry": "E2g", "relative_intensity": null, "raman_active": true, "kinetic_energy": "O 56%, P 43%", "motion": "stretches P–O antisymmetrically"}, {"frequency_cm-1": 1046, "symmetry": "Ag", "relative_intensity": null, "raman_active": true, "kinetic_energy": "O 57%, P 42%", "motion": "stretches P–O antisymmetrically"}, {"frequency_cm-1": 1050, "symmetry": "Bg", "relative_intensity": null, "raman_active": false, "kinetic_energy": "O 56%, P 44%", "motion": "stretches P–O antisymmetrically"}, {"frequency_cm-1": 1063, "symmetry": "E1u (⊥ c)", "relative_intensity": 13, "raman_active": false, "kinetic_energy": "O 56%, P 44%", "motion": "stretches P–O antisymmetrically"}, {"frequency_cm-1": 1096, "symmetry": "Bu", "relative_intensity": null, "raman_active": false, "kinetic_energy": "O 56%, P 44%", "motion": "stretches P–O antisymmetrically"}]}, "ground_state": {"method": "r²SCAN", "program": "dft", "energy_above_hull_meV_per_atom": 23, "magnetic_order": "antiferromagnetic"}, "notes_on_the_results": {"notes": ["The Born charges, as means over directions and each element's atoms, are 2.48 for Sr, 3.28 for P and −1.71 for O. A line's dipole needn't follow from the mean Born charges, since their principal values run from −2.67 to −0.68 for O."]}, "run_times": {"this_property": ["r²SCAN finite-difference Γ-point phonons with their ground state (42 atoms, 36 k-points, spin-polarised): 31 min on 16 vCPUs (Intel Xeon).", "r²SCAN single point with Berry-phase polarisation, 28 runs (42 atoms, 36 k-points, spin-polarised): 13 s to 2.1 min each on 16 vCPUs, summing to 31 min.", "HSE06 single point (42 atoms, 12 k-points, spin-polarised): 2.5 min on 16 vCPUs (Intel Xeon).", "HSE06 DFPT permittivity and Born charges with their ground state (42 atoms, 12 k-points, further k-points of its own for the field's response, spin-polarised): 11 min on 32 vCPUs (Intel Xeon).", "Together these used 23 vCPU-hours."]}}